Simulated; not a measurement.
{"formula": "Y3ScPd4", "space_group": "Pmmm", "property": "relaxed structure and formation energy", "method": {"name": "r²SCAN", "program": "dft", "known_error": "On alloys and other crystals with few anions or none in our tests, it missed measured formation enthalpies by 0.05 eV per atom and volumes by 1.5% on average. Its competing phases and elements may have used any of our builds. Put on one zero, their energies agreed within 0.13 meV per atom in nine of ten, but about one magnetic run in fifty ended in another state."}, "notes": ["A learned potential took the relaxation's first steps, and DFT finished it. No distortion of lower symmetry was looked for, except any that an order of spins or orbitals brings, so the crystal may be unstable against one.", "The hull is built from a list of measured and predicted phases of these elements, in the same method. Most of those were relaxed by a learned potential and then loosely by DFT, which in a few left the potential's cell as it was.", "In our tests the cohesive energies of 22 transition metals missed by 0.4 eV per atom on average, and a compound carries its elements' errors in proportion.", "The states at the Fermi level are averaged over about 0.1 eV.", "A label such as Y1 counts that element's sites, in the structure's order.", "The formation energy is relative to hcp Y (ferromagnetic in r²SCAN, unlike the real metal; the moments lower that metal by about 40 meV per Y atom), hcp Sc (ferromagnetic in r²SCAN, unlike the real metal; the moments lower that metal by about 40 meV per Sc atom) and fcc Pd (ferromagnetic in r²SCAN, unlike the real metal; the moments lower that metal by about 10 meV per Pd atom).", "Our list of phases has no other structure of this formula, so none was compared."], "values": {"formation_energy_eV_per_atom": -0.879, "energy_above_hull_meV_per_atom": 39, "cohesive_energy_eV_per_atom": 4.98, "band_gap_eV": 0.0, "states_at_fermi_level_per_eV_per_atom": 0.59, "unenhanced_sommerfeld_coefficient_mJ_per_K2_per_mol_of_atoms": 1.38, "density_g_per_cm3": 7.45, "volume_Å3_per_atom": 20.55, "magnetic_order": "none", "dimensions_of_bonding": 3, "is_polar": false, "nearest_neighbours_Å": {"Sc–Pd": 2.84, "Y–Pd": 2.95}, "neighbours": {"Y1": "8 Pd (4 at 2.98 and 4 at 3.14 Å) and 6 Y (2 at 3.45 and 4 at 3.49 Å)", "Y2": "8 Pd (2 at 2.95, 4 at 2.99 and 2 at 3.04 Å), 2 Sc at 3.41 Å and 4 Y (2 at 3.45 and 2 at 3.49 Å)", "Sc": "8 Pd (4 at 2.84 and 4 at 2.98 Å), 4 Y at 3.41 Å and 2 Sc at 3.45 Å", "Pd1": "8 Y (4 at 2.98 and 4 at 3.04 Å) and 2 Pd at 3.45 Å", "Pd2": "4 Y at 2.95 Å, 4 Sc at 2.98 Å and 6 Pd (4 at 3.32 and 2 at 3.45 Å)", "Pd3": "2 Sc at 2.84 Å, 6 Y (4 at 2.99 and 2 at 3.14 Å) and 4 Pd (2 at 3.32 and 2 at 3.45 Å)"}, "lowest_mixture_of_other_formulas": [{"formula": "YPd", "space_group": "Cmcm", "share_of_atoms": 0.75, "formation_energy_eV_per_atom": -0.921, "structure_is_from": "the Materials Project"}, {"formula": "ScPd", "space_group": "Pm-3m", "share_of_atoms": 0.25, "formation_energy_eV_per_atom": -0.908, "structure_is_from": "the Materials Project"}], "energy_above_that_mixture_meV_per_atom": 39}, "structure": {"cell": {"a": 3.448, "b": 4.872, "c": 9.784}, "sites": [["Y", "1a", 0, 0, 0], ["Y", "2r", 0, 0.5, 0.2555], ["Sc", "1c", 0, 0, 0.5], ["Pd", "1f", 0.5, 0.5, 0], ["Pd", "1h", 0.5, 0.5, 0.5], ["Pd", "2s", 0.5, 0, 0.2688]], "relaxed_in": "r²SCAN", "before_relaxation": {"source": "a calculated one from the Alexandria database", "space_group": "Pmmm", "cell": {"a": 3.401, "b": 4.948, "c": 9.92}, "sites": [["Y", "1a", 0, 0, 0], ["Y", "2r", 0, 0.5, 0.2546], ["Sc", "1c", 0, 0, 0.5], ["Pd", "1f", 0.5, 0.5, 0], ["Pd", "1h", 0.5, 0.5, 0.5], ["Pd", "2s", 0.5, 0, 0.2676]]}}, "notes_on_the_results": {"notes": ["No lower state came from starting with parallel spins."]}, "run_times": {"relaxation_and_ground_state": ["The learned potential PET-MAD, first guess at the structure, which DFT may not use (8 atoms): 12 s on 4 vCPUs (AMD EPYC).", "r²SCAN single point, 5 runs (8 atoms): from 11 s (210 k-points, light settings) to 25 s (560 k-points) on 4 vCPUs (AMD EPYC), summing to 83 s.", "r²SCAN relaxation, 2 runs (8 atoms, 4 steps): 9 s (240 k-points) and 13 s (560 k-points) on 16 vCPUs (AMD EPYC).", "r²SCAN single point with band energies (8 atoms, 270 k-points, bands at 255 k-points): 10 s on 16 vCPUs (AMD EPYC).", "Together these used 15 vCPU-minutes."]}}